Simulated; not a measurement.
{"formula": "Ni3Te4", "space_group": "C2/m", "property": "optical response and colour of a metal", "method": {"name": "r²SCAN", "program": "dft", "known_error": "In our tests on 21 metals, its reflectance near 633 nm missed the measured one by 4 percentage points in the median, but by 19 to 28 in copper, TiN and AuAl₂, and in an earlier test by 38 in VN."}, "notes": ["The spectrum is that of independent particles, without local fields or spin–orbit coupling. The free electrons' damping isn't calculated, but taken as 0.1 eV. The transitions between bands are smeared by 0.1 eV, and their lifetimes, which would smooth peaks and dips, are left out.", "A reflectance is a flat surface's at normal incidence, and the colour is that of its mirror reflection in daylight. They and ε are means over polarisations. The film is free-standing and has that mean ε, and the sunlight is AM1.5G. The sphere is far smaller than the wavelength, and a value for a range is a mean over photon energy.", "The lowest plasmon is taken as the first energy at which ε₁ rises through zero with an ε₂ under 2, or under 5 if that zero is sharp. The strongest peak of energy loss can lie far higher. Over 8 eV ε₁ often grazes zero, so the plasmon can be many eV wide, and another zero could have counted. Its energy hasn't been tested against measurement."], "values": {"unscreened_plasma_energy_of_free_electrons_eV": 4.23, "least_unscreened_plasma_energy_over_polarisations_eV": 3.81, "polarisation_of_plasmon_and_onset": "in the direction in which the crystal conducts best", "lowest_plasmon_eV": 18.6, "interband_onset_eV": null, "reflectance_percent": {"450 nm": 46, "550 nm": 61, "633 nm": 68, "650 nm": 69}, "permittivity_at_633_nm": {"ε1": -11, "ε2": 14}, "interband_ε2": {"0.5 eV": 116, "0.75 eV": 69, "1 eV": 49, "1.25 eV": 33, "1.5 eV": 23, "2 eV": 14, "3 eV": 9.4, "5 eV": 5.8}, "plasmonic_quality_−ε1/ε2_at_633_nm": 0.74, "colour_CIELAB": {"L*": 82, "a*": 1, "b*": 14, "C*": 14}, "sunlight_absorbed_by_an_opaque_piece_percent": 33, "daylight_through_a_10_nm_film_percent": 33, "width_of_hyperbolic_range_eV": 0.0, "absorption_of_a_small_sphere_in_water_um2_per_um3": {"400 to 700 nm": 23, "700 to 1350 nm": 3.7}, "mean_interband_ε2_from_800_to_2500_nm": 53}, "structure": {"cell": {"a": 12.648, "b": 3.957, "c": 6.717, "beta": 121.93}, "sites": [["Ni", "2a", 0, 0, 0], ["Ni", "4i", 0.2531, 0, 0.2405], ["Te", "4i", 0.1239, 0, 0.7839], ["Te", "4i", 0.3693, 0, 0.706]], "relaxed_in": "r²SCAN", "starting_structure": "a calculated one from the Materials Project"}, "ground_state": {"method": "r²SCAN", "program": "dft", "energy_above_hull_meV_per_atom": 31, "magnetic_order": "none"}, "notes_on_the_results": {"notes": ["The free electrons' plasma energy is 4.23 eV (4.7 nearly perpendicular to the ab plane, 4.1 along b and 3.8 at 7° from a). The plasmon is given for light polarised in the direction in which the crystal conducts best. That polarisation's ε₁ first rises through zero at 2.92 eV, but with an ε₂ of 8.7 that is too damped to count as a plasmon. The lowest zero that is sharp, or has little loss, is the plasmon at 18.60 eV.", "For light polarised in the direction in which the crystal conducts best, the ε₂ of the transitions between bands is already over 1 at 0.3 eV, the lowest energy that is looked at, so no onset is given. A clear window, in which it stays under 1 just above the plasmon, is looked for only where the plasmon lies under 5 eV.", "At 633 nm, by axis, ε is −13 + 8.9i at 54° from a, −9.8 + 17i at 22° from c and −9.2 + 17i along b. Depending on the polarisation, the reflectance runs from 64 to 75%, a contrast of 12 points by the unrounded values.", "The absorption of a small sphere of it in water has no strong, clear peak between 0.5 and 5 eV, but rises to 88 μm² per μm³ by 5 eV. The sphere's plasmon needs ε₁ near −3.5 and a small ε₂.", "From 6.95 eV to 7.75 eV, ε₁ is negative for one polarisation and positive for another, and that is the widest of several such stretches. But to count as hyperbolic it has to be larger in size than ε₂ in both, and no such range is 0.05 eV wide. Within that stretch it comes nearest at 7.25 eV, where ε is −0.58 + 5.7i at 18° from a and 0.60 + 5.8i along b.", "The remaining notes are on the crystal's structure and ground state.", "The crystal lies 31 meV per atom above another structure of this formula, one built by analogy with a form of Ni₃Se₄, in space group Fd-3m."]}, "run_times": {"this_property": ["r²SCAN single point with independent-particle optics (7 atoms, 432 k-points, 118 bands, k·p interpolation between the k-points): 4.2 min on 4 vCPUs (Intel Xeon)."]}}